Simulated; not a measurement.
{"conductor": "Ru2Al3 (Os2Al3 type)", "space_group": "I4/mmm (139)", "shape": "a free-standing (101) film with both faces ending in Al that, as cut, lies 0.58 Å above the next layer, of Al", "atoms_in_the_bare_cut's_repeat": "Al7Ru4", "nominal_thickness_nm_at_r²SCAN's_lattice": 0.66, "series": ["The (101) films of Ru2Al3 (Os2Al3 type) with both faces ending in Al that, as cut, lies 0.58 Å above the next layer, of Al", "Conductors' bare films of about 0.7 nm in thickness"], "about": "The ballistic conductance counts the channels that are open along the current, with the atoms at rest. It's the most that this perfect periodic structure could pass, with ideal contacts, and isn't a resistivity: a real line conducts far less once it's longer than a mean free path, and roughness can scatter its surface's states most.", "method": "Plane-wave PAW DFT in VASP, in r²SCAN, PBEsol, RPBE and PBEsol+SOC, at 450 eV, with the datasets Al and Ru_pv, about 15 Å of vacuum and no dipole correction. The structure is r²SCAN's, and in PBEsol and RPBE it's scaled evenly to that method's own bulk volume, without being relaxed again. PBEsol+SOC adds spin–orbit coupling to PBEsol's converged potential, without further self-consistency. The self-consistent run, which gives the work function, has a Gaussian smearing of 0.06 eV, and k-points that span 60 Å or more. In its fixed potential we took the bands and their slopes at 351 k-points in r²SCAN, on a mesh that is 2 times as fine near the Fermi level. Our own script then continued each level linearly across its cell of that mesh, found the chemical potential at 300 K, and averaged the number of open channels over the electrons' energies. The bulk's values are calculated likewise, along the same direction. The nominal thickness is that of a layer that holds the conductor's atoms at the bulk's mean volume for an atom. The excess energy is at 0 K, over as much of the bulk crystal as its atoms make, with the rest as Al metal. That is a lower bound, as the conductor may form a richer compound before it can stand beside that element. 1 fΩ m² is 10⁻¹⁵ Ω m², and one quantum is 77.5 µS.", "structure_found_by": "It's a flat cut through the crystal. It keeps r²SCAN's bulk lattice along its plane, in the shortest repeat. PBEsol relaxed all its atoms, both as cut and from a shaken start with no symmetry. The shaken one ended no lower, to within 5 meV, so r²SCAN then relaxed the other. Longer repeats and other packings weren't searched, so it needn't be the lowest form, and a real film might reconstruct or break up. r²SCAN's relaxation has 0.1 eV of smearing, and k-points that span 40 Å or more. With those it also tried a start with parallel moments and one with mixed signs. No moment of 0.1 μB stayed that lowers the cell by 3 meV, so the final runs start with no spin.", "tests": "Our sums gave free electrons' exact conductance within 1% in one, two and three dimensions, but they can miscount at a node or a small gap, usually upwards, unless the mesh there is very fine. Several metals' bulk conductances are within about 1% of those that a second code, our DFT code, gave by another method, and CoSi's and CuAl2's within 3%. A finer mesh moved most tested bulks' by at most about 1%. In seven films, of Cu, Ru, Mo, NiAl, MoP, CoSi and NbAs, a cutoff of 600 eV, 5 Å more vacuum, denser k-points or a finer mesh for the bands moved r²SCAN's conductance by at most 1.1%, its excess energy by 0.4% and its work function by 0.03 eV (0.7%). ", "lab_check": "The conductance hasn't been checked against measurements. The work functions missed our check, on 24 clean faces of ten elements, in films of 1.5 nm or more, against Derry, Kern and Worth's recommended values (as arXiv:1902.07811 quotes them). On average r²SCAN's were 0.28 eV (5.9%) off, PBEsol's 0.20 eV (4.2%) and RPBE's 0.41 eV (8.7%), mostly too low, where our mark was 5%. Their changes between faces were 38 to 43% off, against a mark of 35%, though about 89% had the right sign.", "results": {"r²SCAN": {"ballistic_conductance_along": {"[010]": {"in_quanta_of_2e2_over_h_per_nm_of_width": 4.62, "per_area_of_the_cross_section_per_fOhm_m2": 0.541, "the_bulk's_per_fOhm_m2": 0.488, "over_the_bulk's": 1.11, "quanta_with_the_chemical_potential_shifted_by_eV": {"-0.2": 5.18, "-0.1": 4.83, "+0.1": 4.41, "+0.2": 4.18}, "conductivity_over_the_bulk's_if_all_states_had_one_lifetime": 0.756}, "[1-1-1]": {"in_quanta_of_2e2_over_h_per_nm_of_width": 3.28, "per_area_of_the_cross_section_per_fOhm_m2": 0.384, "the_bulk's_per_fOhm_m2": 0.327, "over_the_bulk's": 1.17, "quanta_with_the_chemical_potential_shifted_by_eV": {"-0.2": 3.48, "-0.1": 3.4, "+0.1": 3.08, "+0.2": 2.77}, "conductivity_over_the_bulk's_if_all_states_had_one_lifetime": 1.1}}, "density_of_states_at_the_chemical_potential_per_eV_and_atom_of_the_conductor": 0.3, "the_bulk's_density_of_states": 0.234, "work_function_eV": 3.93, "excess_energy_eV_per_atom": 0.458, "excess_energy_per_nominal_surface_J_m2": 1.8}, "PBEsol": {"lengths_scaled_by": 0.9988, "ballistic_conductance_along": {"[010]": {"in_quanta_of_2e2_over_h_per_nm_of_width": 4.61, "per_area_of_the_cross_section_per_fOhm_m2": 0.54, "the_bulk's_per_fOhm_m2": 0.493, "over_the_bulk's": 1.1, "quanta_with_the_chemical_potential_shifted_by_eV": {"-0.2": 5.79, "-0.1": 4.93, "+0.1": 4.37, "+0.2": 4.16}, "conductivity_over_the_bulk's_if_all_states_had_one_lifetime": 0.725}, "[1-1-1]": {"in_quanta_of_2e2_over_h_per_nm_of_width": 3.35, "per_area_of_the_cross_section_per_fOhm_m2": 0.393, "the_bulk's_per_fOhm_m2": 0.331, "over_the_bulk's": 1.18, "quanta_with_the_chemical_potential_shifted_by_eV": {"-0.2": 3.8, "-0.1": 3.58, "+0.1": 3.07, "+0.2": 2.78}, "conductivity_over_the_bulk's_if_all_states_had_one_lifetime": 1.06}}, "density_of_states_at_the_chemical_potential_per_eV_and_atom_of_the_conductor": 0.333, "the_bulk's_density_of_states": 0.255, "work_function_eV": 3.94, "excess_energy_eV_per_atom": 0.467, "excess_energy_per_nominal_surface_J_m2": 1.84}, "RPBE": {"lengths_scaled_by": 1.0128, "ballistic_conductance_along": {"[010]": {"in_quanta_of_2e2_over_h_per_nm_of_width": 4.51, "per_area_of_the_cross_section_per_fOhm_m2": 0.522, "the_bulk's_per_fOhm_m2": 0.478, "over_the_bulk's": 1.09, "quanta_with_the_chemical_potential_shifted_by_eV": {"-0.2": 5.55, "-0.1": 4.81, "+0.1": 4.27, "+0.2": 4.09}, "conductivity_over_the_bulk's_if_all_states_had_one_lifetime": 0.73}, "[1-1-1]": {"in_quanta_of_2e2_over_h_per_nm_of_width": 3.22, "per_area_of_the_cross_section_per_fOhm_m2": 0.372, "the_bulk's_per_fOhm_m2": 0.322, "over_the_bulk's": 1.16, "quanta_with_the_chemical_potential_shifted_by_eV": {"-0.2": 3.66, "-0.1": 3.46, "+0.1": 2.92, "+0.2": 2.75}, "conductivity_over_the_bulk's_if_all_states_had_one_lifetime": 1.02}}, "density_of_states_at_the_chemical_potential_per_eV_and_atom_of_the_conductor": 0.35, "the_bulk's_density_of_states": 0.265, "work_function_eV": 3.82, "excess_energy_eV_per_atom": 0.396, "excess_energy_per_nominal_surface_J_m2": 1.52}, "PBEsol+SOC": {"lengths_scaled_by": 0.9988, "ballistic_conductance_along": {"[010]": {"in_quanta_of_2e2_over_h_per_nm_of_width": 4.58, "per_area_of_the_cross_section_per_fOhm_m2": 0.538, "the_bulk's_per_fOhm_m2": 0.491, "over_the_bulk's": 1.09, "quanta_with_the_chemical_potential_shifted_by_eV": {"-0.2": 5.7, "-0.1": 4.92, "+0.1": 4.34, "+0.2": 4.12}, "conductivity_over_the_bulk's_if_all_states_had_one_lifetime": 0.734}, "[1-1-1]": {"in_quanta_of_2e2_over_h_per_nm_of_width": 3.25, "per_area_of_the_cross_section_per_fOhm_m2": 0.381, "the_bulk's_per_fOhm_m2": 0.318, "over_the_bulk's": 1.2, "quanta_with_the_chemical_potential_shifted_by_eV": {"-0.2": 3.71, "-0.1": 3.48, "+0.1": 2.98, "+0.2": 2.66}, "conductivity_over_the_bulk's_if_all_states_had_one_lifetime": 1.07}}, "density_of_states_at_the_chemical_potential_per_eV_and_atom_of_the_conductor": 0.334, "the_bulk's_density_of_states": 0.257}}, "agreement_on_the_conductance_per_area": {"[010]": {"range_across_methods_as_percent_of_their_mean": 4, "it_is": "above the bulk's in every method"}, "[1-1-1]": {"range_across_methods_as_percent_of_their_mean": 5, "it_is": "above the bulk's in every method"}}, "inside_the_film": {"about": "In r²SCAN. The shares of the conductance along [010] weigh each state by its projections on the atoms' spheres, which favour d orbitals.", "layers": 11, "spacings_of_the_top_layers_in_the_bulk_and_here_A": [[0.583, 0.338], [0.602, 0.622], [0.636, 0.427]], "percent_of_the_conductance_by_layer_from_the_top": [["Al", 2.0], ["Al", 3.7], ["Ru", 26.1], ["Ru", 15.6], ["Al", 2.0], ["Al", 1.1], ["Al", 2.0], ["Ru", 15.6], ["Ru", 26.1], ["Al", 3.7], ["Al", 2.0]]}, "structure_in_r²SCAN": {"repeat_A": [[3.076, 0.0, 0.0], [1.538, 7.303, 0.0]], "currents'_directions": {"[010]": [1.0, 0.0, 0.0], "[1-1-1]": [0.206, 0.979, 0.0]}, "atoms_A": [["Al", 3.076, 1.146, 7.78], ["Al", 3.076, 4.242, 8.118], ["Ru", 3.076, 6.775, 8.74], ["Ru", 1.538, 2.564, 9.167], ["Al", 1.538, 5.272, 9.986], ["Al", 3.076, 0.648, 10.5], ["Al", 3.076, 3.327, 11.014], ["Ru", 3.076, 6.034, 11.833], ["Ru", 1.538, 1.824, 12.26], ["Al", 1.538, 4.357, 12.882], ["Al", 0.0, 0.149, 13.22]]}, "run_times": ["r²SCAN relaxation of a bulk crystal, in VASP, 4 runs (1 to 5 atoms): 12 to 888 s each on 16 vCPUs (AMD EPYC, Intel Xeon).", "r²SCAN bands of a bulk crystal, in VASP (5 atoms): 6,323 s on 32 vCPUs (AMD EPYC).", "PBEsol relaxation of a bulk crystal, in VASP, 4 runs (1 to 5 atoms): 6 to 304 s each on 16 vCPUs (AMD EPYC, Intel Xeon).", "PBEsol bands of a bulk crystal, in VASP (5 atoms): 2,374 s on 32 vCPUs (AMD EPYC).", "RPBE relaxation of a bulk crystal, in VASP, 4 runs (1 to 5 atoms): 6 to 398 s each on 16 vCPUs (AMD EPYC).", "RPBE bands of a bulk crystal, in VASP (5 atoms): 2,535 s on 32 vCPUs (AMD EPYC).", "PBEsol bands with spin–orbit coupling of a bulk crystal, in VASP (5 atoms): 25,404 s on 32 vCPUs (AMD EPYC).", "PBEsol relaxation of a film, in VASP, 2 runs (11 atoms): 426 to 859 s each on 16 vCPUs (AMD EPYC).", "r²SCAN relaxation of a film, in VASP (11 atoms): 574 s on 16 vCPUs (AMD EPYC).", "r²SCAN single point of a film, in VASP, 2 runs (11 atoms): 607 to 719 s each on 16 vCPUs (AMD EPYC).", "r²SCAN bands of a film, in VASP (11 atoms): 3,816 s on 16 vCPUs (AMD EPYC).", "r²SCAN single point of a bulk crystal, in VASP, 2 runs (1 to 5 atoms): 20 to 2,534 s each on 16 vCPUs (AMD EPYC, Intel Xeon).", "PBEsol bands of a film, in VASP (11 atoms): 1,339 s on 16 vCPUs (Intel Xeon).", "PBEsol single point of a bulk crystal, in VASP, 2 runs (1 to 5 atoms): 5 to 962 s each on 16 vCPUs (AMD EPYC, Intel Xeon).", "RPBE bands of a film, in VASP (11 atoms): 1,323 s on 16 vCPUs (Intel Xeon).", "RPBE single point of a bulk crystal, in VASP, 2 runs (1 to 5 atoms): 37 to 2,074 s each on 16 vCPUs (AMD EPYC, Intel Xeon).", "PBEsol bands with spin–orbit coupling of a film, in VASP (11 atoms): 10,947 s on 16 vCPUs (AMD EPYC)."]}